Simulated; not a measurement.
{"formula": "Mn2CoAl", "space_group": "F-43m", "property": "dilute substitutional solute", "of": {"solute": "S"}, "method": {"name": "r²SCAN supercell, relaxed in a fixed cell and corrected for its strain", "program": "dft", "known_error": "In pure non-magnetic metals, plain r²SCAN missed 22 measured heats of solution by 0.13 eV on average and up to 0.5, 32 changes of volume by 0.6 Å³ and up to 3.8, with transition metals' the worst, and 18 bindings with a vacancy by 0.07 eV and up to 0.2, and all three heats at saturation were 0.3 to 0.7 eV too high; no compound was checked; no magnet was checked in this functional."}, "notes": ["One atom of S took the place of one of Al or Co or Mn in a ferrimagnetic supercell of 64 atoms that repeats every 10.1 Å, and the atoms were relaxed in the fixed cell. Each of four unlike sites was calculated.", "An element's sites are numbered in the order in which the structure lists them.", "The remaining notes are on the crystal's structure and ground state.", "A real form can lie above another if it is made at high pressure or temperature. DFT can also misrank two forms, as r²SCAN puts rutile above anatase, and hcp Co above bcc.", "r²SCAN puts the magnetic metals Cr, Fe and Co too low in energy beside many of their compounds, so one that has been made can seem unstable, most of all where that element is among its competing phases.", "r²SCAN can give a metal moments that are too large, or that the real one lacks, and can choose the wrong order.", "r²SCAN's large moments on Mn made several metals' volumes over 5% too large in our tests."], "caution": "The crystal's structure or ground state is in some doubt; see the notes after the results.", "structure": {"cell": {"a": 5.838}, "sites": [["Mn", "4a", 0, 0, 0], ["Mn", "4c", 0.25, 0.25, 0.25], ["Co", "4b", 0.5, 0.5, 0.5], ["Al", "4d", 0.75, 0.75, 0.75]], "relaxed_in": "r²SCAN", "starting_structure": "a calculated one from the Materials Project"}, "values": {"replaces": "Al", "heat_of_solution_from_its_element_eV": 0.9, "chemical_potential_of_the_replaced_atom_for_that_heat_from_its_element_eV": -0.56, "heat_of_solution_at_saturation_eV": 3.06, "change_of_volume_Å3_per_solute_atom": -1.4, "solute_moment_μB": 0.2}, "ground_state": {"method": "r²SCAN", "program": "dft", "energy_above_hull_meV_per_atom": 29, "magnetic_order": "ferrimagnetic"}, "notes_on_the_results": {"notes": ["Its heat of solution on Al is 0.90 eV, counted from orthorhombic S₈ (space group Fddd). By these energies the host lies above a mixture of other phases, and so can't grow in equilibrium. The conditions that those would set stand in for its growth, with a chemical potential, counted from the element at 0 K, of −0.56 eV for Al. The heat would be 1.11 eV on Co, 1.80 eV on Mn1 and 1.88 eV on Mn2. At saturation the heat on Al is 3.06 eV, with chemical potentials, counted from the elements at 0 K, of −2.16 eV for S and −0.56 eV for Al, in equilibrium with solid MnAl from the Materials Project and solid MnS from the Materials Project. The higher the heat at saturation, the less dissolves. The host lies 23 meV per atom above its competing phases of other formulas, and is taken as level with them for the chemical potentials, which is a convention: setting them by the host and some of those phases could move a heat by many times that much.", "With the S on Al, relaxing moves the nearest atoms: 10 Mn by between 0.20 Å inwards and 0.06 Å outwards; 4 Co by 0.02 Å outwards. The S stays on the site, and as nearest neighbours has 10 Mn at 2.33 to 2.98 Å and 4 Co at 2.55 Å. By the cell's stress and the host's bulk modulus, each atom of S would shrink the crystal by 1.4 Å³, or 11% of a mean atom's volume. The S has a moment of 0.18 μB, along the host's. It changes the crystal's net moment by +2.24 μB.", "On Co the S would change the volume by +14.1 Å³, has a moment of 0.17 μB against the host's, and has 10 Mn at 2.42 to 2.98 Å and 4 Al at 2.69 Å. On Mn1 it would change the volume by +7.8 Å³, ends 0.73 Å off the site, has next to no moment, and has 1 Mn at 2.16 Å, 3 Al at 2.50 Å and 3 Co at 2.51 Å. On Mn2 it would change the volume by +5.6 Å³, has next to no moment, and has 4 Mn at 2.24 to 2.76 Å, 4 Co at 2.24 to 2.82 Å and 6 Al at 2.59 to 3.44 Å.", "No site between the atoms was calculated. Each cell was relaxed again after the S had been pushed 0.3 Å off its place, so that no symmetry could hold it. That lowered the cell's energy by 0.49 eV for the lone S on Mn1 and 0.28 eV for the lone S on Mn2, and the results above are for those forms. A lower form may still have been missed. Zero-point motion and the entropy of vibrations are left out.", "The remaining notes are on the crystal's structure and ground state.", "The crystal lies 29 meV per atom above another structure of this formula, one from our own calculations in space group Fm-3m."]}, "run_times": {"this_property": ["Choice of a supercell: 2 s on 16 vCPUs (Intel Xeon).", "r²SCAN single point, 3 runs (4 atoms, 3,456 k-points, spin-polarised): 8 to 15 s each on 4 vCPUs, summing to 37 s.", "r²SCAN single point, 6 runs (64 atoms, 6×6×6 k-mesh, spin-polarised): 66 s to 12 min each on 16 vCPUs (AMD EPYC), summing to 28 min.", "r²SCAN relaxation in a fixed cell, 14 runs (64 atoms, 3×3×3 k-mesh, spin-polarised): from 30 s (4 steps) to 4.3 min (7 steps) on 16 vCPUs (AMD EPYC), summing to 25 min.", "Together these used 14 vCPU-hours.", "Its runs, timed or not, include those on the perfect crystal, but not any shared ones behind its elements' energies and its competing phases."]}}